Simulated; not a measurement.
{"formula": "Eu2Si5N8", "space_group": "Pmn2_1", "property": "magnetic ordering temperature, exchange couplings and magnons", "method": {"name": "r²SCAN+U (U = 5.4 eV on Eu) linear response, with a classical Monte Carlo", "program": "The DFT code and UppASD 6.0.2", "known_error": "It gave 0.5 to 2.9 times the measured one, and came within a quarter for none."}, "notes": ["These values belong to the calculated collinear order, which may well not be the real one, and another order would have others.", "The spins are turned slightly, with all the electrons free to relax, and the energy is mapped on E = −Σ J e·e over pairs of unit vectors, so a positive J favours parallel spins.", "The Curie–Weiss temperature is much rougher than an ordering temperature, and can have the wrong sign where couplings compete.", "A coupling's neighbours are the number of such pairs that an atom of its first site has, on average.", "With the same couplings, quantum spins S would have mean-field and Curie–Weiss temperatures (S + 1)/S times as large as these classical ones.", "The model leaves out the spins' dipolar energy, which matters where they order at a few kelvin.", "With a U the couplings and magnons may still be too strong. Classical spins order too low, which can hide that in the temperature.", "An element's sites are numbered as they come in the structure.", "The remaining notes are on the crystal's structure and ground state.", "r²SCAN can make the volume of a compound of divalent Eu 5% too small.", "r²SCAN puts europium's filled 4f states too high, so the real gap may be much wider than r²SCAN's.", "r²SCAN can choose the wrong magnetic order, or give one to a crystal that really has none."], "caution": "The crystal's structure or ground state is in some doubt; see the notes after the results.", "values": {"curie_temperature_K": 20, "mean_field_temperature_K": 43, "curie_weiss_temperature_K": 43, "model_keeps_the_order": true, "magnon_bandwidth_meV": 6.1, "spin_wave_stiffness_meV_Å2": 4.2, "exchange_stiffness_pJ_per_m": 0.13, "mean_spins_with_what_they_induce_μB": {"Eu1": 7.0, "Eu2": 7.0}, "chief_couplings": [{"pair": "Eu1–Eu2", "distance_Å": 3.38, "neighbours": 1, "J_meV": 4.92}, {"pair": "Eu1–Eu2", "distance_Å": 3.51, "neighbours": 2, "J_meV": 2.71}, {"pair": "Eu1–Eu2", "distance_Å": 6.07, "neighbours": 2, "J_meV": 0.04}, {"pair": "Eu1–Eu1", "distance_Å": 5.67, "neighbours": 4, "J_meV": 0.08}, {"pair": "Eu2–Eu2", "distance_Å": 5.72, "neighbours": 4, "J_meV": 0.15}]}, "measured": ["Measured: Curie temperature 13 K (magnetic susceptibility)."], "structure": {"cell": {"a": 5.696, "b": 6.81, "c": 9.323}, "sites": [["Eu", "2a", 0, 0.1123, 0], ["Eu", "2a", 0, 0.1235, 0.362], ["Si", "2a", 0, 0.5797, 0.905], ["Si", "2a", 0, 0.5978, 0.463], ["Si", "2a", 0, 0.9451, 0.6879], ["Si", "4b", 0.2482, 0.6664, 0.1826], ["N", "2a", 0, 0.4143, 0.5925], ["N", "2a", 0, 0.5749, 0.0938], ["N", "2a", 0, 0.8105, 0.8443], ["N", "2a", 0, 0.8274, 0.5257], ["N", "4b", 0.2486, 0.0867, 0.6943], ["N", "4b", 0.2496, 0.556, 0.3545]], "relaxed_in": "r²SCAN", "starting_structure": "a measured one from the Crystallography Open Database"}, "ground_state": {"method": "r²SCAN", "program": "dft", "energy_above_hull_meV_per_atom": 0, "magnetic_order": "ferromagnetic", "kind_of_order_is_decided_in_this_method": false}, "notes_on_the_results": {"notes": ["Europium's couplings are weak, so they can be sensitive to the PAW data, to the U, and to the orbitals on which that acts, which here are orthogonalised pseudo-atomic ones.", "In this calculation it is an insulator.", "All of one atom's couplings add up to: Eu1 +11.0, Eu2 +11.2 meV. The model fades them out between 7 and 14 Å, and each sum is of the faded ones, though the chief couplings are given whole.", "In the model this order is stable against every small turn, so no spiral, canting or other order lies lower.", "The magnons are from linear spin-wave theory without anisotropy. Their stiffness is the geometric mean of three principal values that run from 1.0 to 10 meV Å².", "The response is on a k-mesh of 64 points, with a smearing of 0.05 eV.", "The remaining notes are on the crystal's structure and ground state.", "The magnetic order is undecided, since the lowest states are too close to rank with confidence."]}, "run_times": {"this_property": ["r²SCAN+U single point (30 atoms, 54 k-points, spin-polarised, light settings): 18 s on 16 vCPUs (AMD EPYC).", "r²SCAN+U single point with exchange couplings (30 atoms, 64 k-points, spin-polarised): 9.6 min on 16 vCPUs (Intel Xeon).", "UppASD, classical Heisenberg Monte Carlo temperature scan with the model's ground state and spin waves (4 spins and 248 couplings per cell, supercells of some thousands of spins): 73 s on 2 vCPUs (AMD EPYC).", "Together these used 2.7 vCPU-hours."]}}